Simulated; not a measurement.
{"material": "amorphous SiO₂/largely crystalline HfO₂ with an oxide layer of 75% V and 25% Be", "family": "dipole layers between amorphous silica and largely crystalline hafnia", "design": {"dopant": "Be", "codopant": "V", "share": 75}, "added_cations_1e14_per_cm2": {"Be": 1.81, "V": 5.44}, "method": "Learned potentials made this structure. NEP89 quenched the two films, and PET-MAD relaxed them, and then, with every mass set to 25 u, melted the middle of the stack at 5000 K, held it at 3200 K for 4.5 ps, cooled it to 1400 K in 9 ps and then to 100 K, and relaxed it. r²SCAN at 500 eV (PAW, Γ point, dipole correction) then relaxed it for up to 12 steps, towards 0.12 eV/Å. Atoms tagged 0 stayed where the potentials put them, and those tagged 2 moved as one body. The undoped stacks' and crystalline oxides' values were calculated beforehand in the DFT code, with the same PAW files. A threshold shift is the vacuum step of a blank, which is the same stack with a layer of HfO₂, less this stack's.", "check_against_measurements": "This method missed its check: for six elements, differences between mean shifts were 0.32 V off, where 0.25 was allowed and predicting no change gives 0.44. That supports a large change's direction, and not its size. The other quantities are unchecked. No measured shift was compared for Be. No measured shift was compared for V.", "limits": "There is no silicon channel, gate metal or fixed charge, and the layer was put at the interface by hand. The potentials have no explicit long-range electrostatics. PET-MAD's energies favour large dipoles more than r²SCAN's do, so it probably exaggerates differences between layers. The slab's free faces can set its gap. The melt's height is fixed by an assumed volume for each oxide, which the added thickness mostly repeats.", "note": "This is one small glass. Its step scatters from glass to glass by 0.6 to 1.2 V, depending on the layer, so only the mean of many is a prediction. A state's shares are as the DFT code divides it among the atoms, and another division would give other shares.", "zero_of_the_shifts": "The blank only adds HfO₂ to HfO₂, which should shift nothing, yet its vacuum step lies 0.26 ± 0.05 V from that of the stack with no layer, for an unknown cause. So the zero of these shifts is unsure by about that much, and those from the blank were mostly more negative than the measured ones.", "threshold_shift_of_all_cells_V": {"mean": 0.0, "standard_error": 0.072, "cells": 127, "mean_from_the_stack_with_no_layer": 0.265}, "r2SCAN": {"vacuum_step_hafnia_less_silica_eV": -2.716, "slab_gap_eV": 1.196, "highest_filled_state_shares": {"O": 0.95, "Si": 0.03, "Hf": 0.0, "Be": 0.02, "V": 0.0}, "lowest_empty_state_shares": {"O": 0.25, "Si": 0.0, "Hf": 0.03, "Be": 0.0, "V": 0.73}, "threshold_shift_V": 0.793, "largest_force_left_eV_per_angstrom": 0.077, "dopants": {"Be": {"effective_coordination_number": 2.83, "oxygen_bond_angstrom": 1.546, "share_of_its_oxygens_on_Si": 0.5, "share_of_its_oxygens_on_Hf": 0.0}, "V": {"effective_coordination_number": 4.01, "oxygen_bond_angstrom": 1.725, "share_of_its_oxygens_on_Si": 0.12, "share_of_its_oxygens_on_Hf": 0.64}}, "Si_O_Si_bridges": 45, "oxygens_on_one_Si": 6, "O_O_bonds": 0}, "structure_from_the_learned_potentials": {"cell_angstrom": [10.5, 10.5, 29.0], "elements": "O O O O O Si O Si O O O O Si O Si O Si O Si O O O O Si O Si Si Si O Si O O O Si O Si Si O Si Si O O Si O O Si O Si O O O O O O O Si Si O O O O Si O O O O O O Si O O Si O O O O Hf O Hf Hf Hf Hf O O O O O O O Hf O O O O O O Hf O Hf Hf O O O O O O Hf O O O O Hf O Hf O O O Hf O Hf O O O O Hf O O O O O Hf Hf Hf O O Hf Hf O O Hf O Hf Hf Hf Be O V O V O O O Be O O O O O O O O O V V V O O O V", "tags": "1110100010101001100111111110100100011111110100100011001110100000010000101121112222212122212111212212111121221121212122222211221222121111121121121111111111111111111111111", "positions_angstrom": [[4.289, 1.668, 10.272], [2.593, 7.705, 9.691], [6.961, 8.202, 11.662], [7.817, 4.798, 7.791], [0.041, 4.199, 11.886], [1.522, 1.25, 6.04], [5.402, 3.393, 7.534], [4.64, 0.647, 6.171], [2.072, 0.341, 15.354], [2.52, 8.545, 5.22], [4.147, 4.61, 9.576], [1.077, 5.396, 6.521], [4.546, 0.401, 9.283], [9.558, 6.74, 7.752], [8.636, 4.002, 6.635], [9.538, 0.994, 9.221], [3.041, 7.634, 11.267], [3.071, 0.876, 5.926], [10.462, 2.067, 8.394], [3.078, 4.58, 15.793], [4.37, 8.497, 11.523], [7.632, 6.802, 9.552], [3.646, 1.347, 12.921], [9.8, 5.492, 11.267], [0.071, 1.528, 11.584], [0.338, 8.335, 11.753], [5.759, 9.294, 11.446], [1.106, 8.886, 5.937], [5.866, 5.831, 11.205], [4.436, 5.568, 5.539], [0.708, 10.421, 5.477], [0.669, 2.994, 9.512], [4.964, 9.688, 5.538], [10.241, 6.297, 6.333], [1.336, 2.779, 5.434], [6.38, 0.041, 14.177], [4.477, 5.055, 11.105], [7.874, 9.749, 14.276], [3.74, 2.36, 11.631], [9.75, 0.367, 10.748], [3.304, 6.058, 11.589], [9.469, 4.978, 9.765], [2.011, 4.146, 6.067], [0.172, 9.509, 10.613], [1.316, 8.785, 7.564], [4.153, 4.334, 8.019], [2.278, 2.978, 11.473], [5.995, 3.208, 6.01], [0.04, 7.7, 5.555], [4.352, 5.691, 7.16], [0.166, 6.834, 11.12], [5.913, 10.369, 12.646], [7.597, 3.036, 5.904], [9.241, 5.176, 5.665], [3.094, 10.178, 9.156], [0.724, 2.925, 11.122], [7.207, 6.686, 11.12], [9.753, 3.099, 7.376], [8.472, 0.008, 11.632], [5.626, 4.54, 5.145], [3.855, 8.33, 7.459], [4.02, 8.399, 5.829], [4.667, 7.1, 5.093], [5.421, 1.825, 5.406], [1.115, 1.322, 7.585], [5.716, 10.028, 10.0], [2.792, 3.655, 7.42], [5.012, 0.698, 7.756], [2.661, 8.774, 8.481], [3.067, 4.83, 5.025], [4.63, 3.682, 11.962], [8.626, 5.834, 8.721], [1.828, 2.872, 14.327], [9.286, 5.565, 20.21], [2.196, 2.01, 23.974], [5.811, 3.858, 16.16], [3.969, 9.414, 19.821], [7.798, 3.105, 17.925], [7.446, 8.407, 23.547], [2.194, 5.821, 22.452], [0.446, 8.408, 23.549], [0.446, 3.157, 23.549], [7.446, 6.934, 22.159], [9.31, 0.344, 20.3], [0.445, 9.659, 21.964], [9.363, 6.243, 16.476], [0.446, 1.686, 22.159], [5.697, 7.262, 23.973], [0.446, 4.409, 21.966], [5.607, 6.586, 18.381], [9.194, 9.701, 23.92], [3.535, 7.412, 18.58], [2.308, 5.598, 20.301], [0.488, 0.201, 18.221], [9.195, 2.01, 23.973], [2.187, 0.277, 20.347], [3.946, 8.407, 23.55], [7.445, 1.685, 22.159], [7.643, 2.861, 15.866], [5.695, 5.821, 22.451], [5.783, 8.366, 19.345], [2.284, 3.025, 20.19], [5.604, 5.578, 20.292], [2.921, 8.148, 15.887], [2.195, 7.261, 23.975], [9.055, 8.363, 19.64], [5.695, 0.572, 22.448], [9.196, 7.26, 23.974], [5.5, 0.128, 20.345], [3.731, 2.621, 18.098], [3.944, 4.407, 21.968], [0.306, 9.469, 19.853], [7.445, 9.658, 21.963], [1.707, 9.422, 16.697], [3.944, 9.657, 21.966], [0.773, 8.082, 18.227], [2.193, 9.702, 23.923], [2.195, 0.572, 22.45], [0.446, 6.935, 22.16], [9.196, 0.572, 22.448], [5.695, 2.011, 23.974], [5.695, 4.453, 23.925], [5.876, 3.014, 20.03], [9.176, 3.032, 20.058], [7.445, 3.157, 23.549], [3.946, 1.685, 22.16], [6.676, 1.522, 14.716], [3.945, 6.934, 22.163], [7.443, 4.408, 21.966], [2.192, 4.452, 23.926], [7.479, 4.168, 19.758], [9.196, 5.821, 22.45], [7.326, 9.669, 19.821], [7.475, 5.862, 18.434], [3.132, 10.177, 18.106], [2.144, 1.558, 18.757], [4.191, 3.925, 19.898], [9.195, 4.45, 23.922], [0.685, 5.685, 18.53], [9.153, 1.62, 18.506], [5.696, 9.703, 23.922], [0.47, 4.119, 19.869], [9.366, 6.734, 18.408], [3.946, 3.156, 23.55], [1.829, 4.342, 14.851], [7.496, 0.517, 18.536], [4.606, 8.083, 15.333], [0.545, 2.71, 18.382], [8.829, 9.785, 15.888], [10.414, 9.277, 15.726], [8.108, 4.417, 14.651], [9.807, 8.583, 12.934], [8.635, 9.51, 12.781], [8.216, 8.811, 17.058], [8.838, 0.986, 16.381], [5.545, 7.228, 16.52], [0.591, 5.17, 14.581], [2.024, 8.215, 20.359], [9.729, 3.494, 16.251], [4.39, 4.949, 18.115], [4.672, 7.24, 14.006], [4.003, 2.162, 15.604], [2.878, 1.603, 14.504], [4.228, 3.72, 16.674], [2.031, 6.943, 19.176], [1.906, 8.293, 12.206], [8.379, 5.925, 11.952], [5.319, 9.728, 15.114], [9.608, 4.917, 15.393]]}, "structure_after_r2SCAN": {"cell_angstrom": [10.5, 10.5, 29.0], "elements": "O O O O O Si O Si O O O O Si O Si O Si O Si O O O O Si O Si Si Si O Si O O O Si O Si Si O Si Si O O Si O O Si O Si O O O O O O O Si Si O O O O Si O O O O O O Si O O Si O O O O Hf O Hf Hf Hf Hf O O O O O O O Hf O O O O O O Hf O Hf Hf O O O O O O Hf O O O O Hf O Hf O O O Hf O Hf O O O O Hf O O O O O Hf Hf Hf O O Hf Hf O O Hf O Hf Hf Hf Be O V O V O O O Be O O O O O O O O O V V V O O O V", "tags": "1110100010101001100111111110100100011111110100100011001110100000010000101121112222212122212111212212111121221121212122222211221222121111121121121111111111111111111111111", "positions_angstrom": [[4.325, 1.652, 10.266], [2.593, 7.695, 9.689], [6.986, 8.202, 11.662], [7.817, 4.798, 7.791], [0.014, 4.142, 11.886], [1.522, 1.25, 6.04], [5.402, 3.393, 7.534], [4.64, 0.647, 6.171], [2.004, 0.436, 15.371], [2.52, 8.545, 5.22], [4.169, 4.602, 9.584], [1.077, 5.396, 6.521], [4.558, 0.386, 9.268], [9.558, 6.74, 7.752], [8.636, 4.002, 6.635], [9.56, 0.984, 9.229], [3.061, 7.62, 11.252], [3.071, 0.876, 5.926], [10.462, 2.067, 8.394], [3.069, 4.631, 15.639], [4.392, 8.485, 11.486], [7.642, 6.802, 9.564], [3.608, 1.33, 12.876], [9.818, 5.465, 11.267], [0.168, 1.467, 11.57], [0.372, 8.301, 11.752], [5.778, 9.278, 11.401], [1.106, 8.886, 5.937], [5.899, 5.811, 11.226], [4.436, 5.568, 5.539], [0.708, 10.421, 5.477], [0.657, 3.001, 9.509], [4.964, 9.688, 5.538], [10.241, 6.297, 6.333], [1.336, 2.779, 5.434], [6.387, 0.088, 14.097], [4.506, 5.044, 11.107], [7.865, 9.769, 14.215], [3.754, 2.364, 11.592], [9.803, 0.336, 10.728], [3.341, 6.053, 11.604], [9.473, 4.983, 9.767], [2.011, 4.146, 6.067], [0.196, 9.46, 10.596], [1.316, 8.785, 7.564], [4.153, 4.334, 8.019], [2.305, 3.007, 11.422], [5.995, 3.208, 6.01], [0.04, 7.7, 5.555], [4.352, 5.691, 7.16], [0.22, 6.785, 11.16], [5.909, 10.385, 12.579], [7.597, 3.036, 5.904], [9.241, 5.176, 5.665], [3.102, 10.17, 9.173], [0.744, 2.902, 11.107], [7.231, 6.677, 11.13], [9.753, 3.099, 7.376], [8.515, 0.008, 11.612], [5.626, 4.54, 5.145], [3.855, 8.33, 7.459], [4.02, 8.399, 5.829], [4.667, 7.1, 5.093], [5.421, 1.825, 5.406], [1.115, 1.322, 7.585], [5.741, 10.0, 9.955], [2.792, 3.655, 7.42], [5.012, 0.698, 7.756], [2.661, 8.774, 8.481], [3.067, 4.83, 5.025], [4.651, 3.667, 11.969], [8.626, 5.834, 8.721], [1.796, 2.928, 14.226], [9.19, 5.544, 20.106], [2.092, 1.978, 23.865], [5.788, 3.902, 16.096], [3.894, 9.407, 19.719], [7.768, 3.126, 17.81], [7.342, 8.376, 23.438], [2.09, 5.79, 22.343], [0.342, 8.377, 23.441], [0.342, 3.126, 23.44], [7.342, 6.903, 22.05], [9.214, 0.326, 20.198], [0.341, 9.628, 21.856], [9.306, 6.302, 16.365], [0.342, 1.655, 22.05], [5.593, 7.231, 23.864], [0.342, 4.378, 21.858], [5.526, 6.583, 18.286], [9.09, 9.67, 23.811], [3.436, 7.412, 18.479], [2.211, 5.582, 20.192], [0.407, 0.207, 18.128], [9.091, 1.978, 23.864], [2.085, 0.27, 20.236], [3.842, 8.376, 23.441], [7.341, 1.653, 22.05], [7.618, 2.933, 15.743], [5.591, 5.79, 22.342], [5.692, 8.354, 19.261], [2.193, 3.007, 20.079], [5.499, 5.566, 20.19], [2.933, 8.209, 15.723], [2.091, 7.229, 23.866], [8.974, 8.356, 19.547], [5.591, 0.54, 22.34], [9.092, 7.229, 23.866], [5.405, 0.116, 20.236], [3.628, 2.65, 17.954], [3.84, 4.376, 21.859], [0.225, 9.478, 19.746], [7.341, 9.627, 21.854], [1.689, 9.408, 16.593], [3.84, 9.626, 21.857], [0.713, 8.091, 18.132], [2.089, 9.671, 23.814], [2.091, 0.541, 22.341], [0.342, 6.904, 22.051], [9.092, 0.541, 22.339], [5.592, 1.98, 23.865], [5.591, 4.422, 23.816], [5.779, 3.01, 19.885], [9.082, 3.011, 19.974], [7.342, 3.125, 23.441], [3.842, 1.654, 22.051], [6.687, 1.584, 14.589], [3.841, 6.902, 22.054], [7.339, 4.377, 21.857], [2.089, 4.421, 23.817], [7.398, 4.152, 19.641], [9.092, 5.79, 22.341], [7.242, 9.666, 19.701], [7.39, 5.864, 18.336], [3.058, 10.176, 18.017], [2.057, 1.566, 18.633], [4.096, 3.924, 19.777], [9.091, 4.419, 23.814], [0.589, 5.698, 18.438], [9.075, 1.609, 18.41], [5.592, 9.671, 23.814], [0.373, 4.108, 19.762], [9.267, 6.745, 18.308], [3.842, 3.125, 23.442], [1.811, 4.416, 14.703], [7.397, 0.534, 18.436], [4.643, 8.16, 15.244], [0.452, 2.722, 18.276], [8.806, 9.8, 15.822], [10.383, 9.283, 15.644], [8.08, 4.489, 14.54], [9.826, 8.572, 12.918], [8.652, 9.486, 12.731], [8.192, 8.829, 17.0], [8.796, 1.0, 16.302], [5.528, 7.303, 16.463], [0.578, 5.265, 14.478], [1.922, 8.192, 20.285], [9.696, 3.561, 16.123], [4.282, 4.977, 18.006], [4.817, 7.343, 13.909], [3.975, 2.225, 15.476], [2.816, 1.636, 14.425], [4.182, 3.757, 16.554], [1.932, 6.948, 19.087], [1.94, 8.281, 12.212], [8.41, 5.928, 11.961], [5.339, 9.812, 15.081], [9.583, 4.991, 15.274]]}, "run_times": ["melt and quench of 2 cells with the learned potential PET-MAD, 64 runs (169 atoms): 3,076 to 5,686 s each on 4 vCPUs (AMD EPYC, Intel Xeon).", "r²SCAN relaxation, 127 runs (169 atoms): 107 to 1,197 s each on 16 vCPUs (AMD EPYC, Intel Xeon).", "HSE06 single point, 4 runs (169 atoms): 589 to 665 s each on 16 vCPUs (AMD EPYC)."]}